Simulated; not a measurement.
{"formula": "BaSe2", "space_group": "I4_1/amd", "property": "electric field gradients and quadrupole couplings", "method": {"name": "r²SCAN+rVV10", "program": "dft", "known_error": "In our tests on 74 crystals, 83 quadrupole couplings of various elements lay typically 10% from the measured ones, and within 25% four times in five, though small ones can be far off."}, "notes": ["The gradients are for atoms at rest. Vzz is the tensor's principal value of largest size. A coupling is the size of eQVzz/h, for the isotope's tabulated quadrupole moment Q (Stone, IAEA, INDC(NDS)-0833, 2021)."], "caution": "The crystal's structure or ground state is in some doubt; see the notes after the results.", "values": {"sites": {"Ba": {"Vzz_1e21_V_per_m2": 5.61, "asymmetry": 0.0, "Vzz_axis": "along c", "isotope": "137Ba", "quadrupole_coupling_size_MHz": 32.0, "highest_NQR_line_MHz": 16.0}, "Se": {"Vzz_1e21_V_per_m2": 56.4, "asymmetry": 0.01}}}, "structure": {"origin_choice": 2, "cell": {"a": 4.408, "c": 20.291}, "sites": [["Ba", "4a", 0, 0.75, 0.125], ["Se", "8e", 0, 0.25, 0.3151]], "relaxed_in": "r²SCAN+rVV10", "starting_structure": "a calculated one from the Alexandria database"}, "ground_state": {"method": "r²SCAN+rVV10", "program": "dft", "energy_above_hull_meV_per_atom": 63, "magnetic_order": "none"}, "notes_on_the_results": {"notes": ["The remaining notes are on the crystal's structure and ground state.", "Another structure of this formula, a measured one (COD 7221479) in space group C2/c, lies 52 meV per atom below the crystal.", "At its size, the gap in r²SCAN+rVV10 is typically 20 to 40% too narrow, by our tests, and can be under half the real one."]}, "run_times": {"this_property": ["r²SCAN+rVV10 single point with electric field gradients (6 atoms, 243 k-points): 15 s on 4 vCPUs (Intel Xeon)."]}}